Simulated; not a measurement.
{"formula": "SrZnO2", "space_group": "Pna2_1", "property": "effective masses", "method": {"name": "r²SCAN without spin–orbit coupling or phonons, as the bare bands' conductivity masses, averaged over each edge's carriers at 300 K", "program": "The DFT code and BoltzTraP2 26.3.1", "known_error": "We have no test on bands as narrow as its holes', whose masses depend strongly on the functional, and whose real carriers often hop as small polarons, while in our tests the electrons' masses of 12 semiconductors were 8% off HSE06's."}, "notes": ["A carrier's mass is the harmonic mean over directions.", "The distance to the next band is the least at one k-point, among the states within 0.1 eV of the edge.", "The remaining notes are on the crystal's structure and ground state.", "The gap of an oxide of Zn, Cd, In or tetravalent Sn in r²SCAN is often half the real one."], "values": {"electron_mass_mₑ": 0.37, "electron_masses_by_direction_mₑ": {"along a": 0.33, "along b": 0.38, "along c": 0.39}, "electron_density_of_states_mass_mₑ": 0.36, "effective_density_of_conduction_states_at_300_K_per_cm3": 5.4e+18, "conduction_bottom_at": "Γ", "distance_to_the_next_conduction_band_eV": 2.49, "hole_mass_mₑ": 9.7, "hole_masses_by_direction_mₑ": {"along c": 6.6, "along a": 12, "along b": 14}, "hole_density_of_states_mass_mₑ": 11, "effective_density_of_valence_states_at_300_K_per_cm3": 9.5e+20, "valence_top_at": "Γ", "distance_to_the_next_valence_band_eV": 0.0}, "structure": {"cell": {"a": 6.274, "b": 7.218, "c": 5.542}, "sites": [["Sr", "4a", 0.1265, 0.1138, 0], ["Zn", "4a", 0.0728, 0.6309, 0.013], ["O", "4a", 0.0185, 0.5996, 0.3608], ["O", "4a", 0.1132, 0.1506, 0.4434]], "relaxed_in": "r²SCAN", "starting_structure": "a calculated one from the Alexandria database"}, "ground_state": {"method": "r²SCAN", "program": "dft", "energy_above_hull_meV_per_atom": 87, "magnetic_order": "none"}, "notes_on_the_results": {"notes": ["The remaining notes are on the crystal's structure and ground state.", "The crystal lies 87 meV per atom above another structure of this formula, a measured one (COD 1540012) in space group Pnma."]}, "run_times": {"this_property": ["r²SCAN single point with band energies (16 atoms, 36 k-points, bands at 45 k-points): 30 s on 4 vCPUs (AMD EPYC).", "r²SCAN single point with band energies, 5 runs (16 atoms, 36 k-points): from 12 s (bands at 67 k-points) to 34 s (bands at 252 k-points) on 16 vCPUs (AMD EPYC), summing to 1.9 min.", "BoltzTraP2, band interpolation and Boltzmann transport (16 atoms, 7 bands, 522 irreducible k-points): 17 s on 4 vCPUs (AMD EPYC).", "Together these used 33 vCPU-minutes."]}}